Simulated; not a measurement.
{"material": "amorphous SiO₂/largely crystalline HfO₂ with an oxide layer of 75% Be and 25% Ca", "family": "dipole layers between amorphous silica and largely crystalline hafnia", "design": {"dopant": "Be", "codopant": "Ca", "share": 25}, "added_cations_1e14_per_cm2": {"Be": 5.44, "Ca": 1.81}, "method": "Learned potentials made this structure. NEP89 quenched the two films, and PET-MAD relaxed them, and then, with every mass set to 25 u, melted the middle of the stack at 5000 K, held it at 3200 K for 4.5 ps, cooled it to 1400 K in 9 ps and then to 100 K, and relaxed it. r²SCAN at 500 eV (PAW, Γ point, dipole correction) then relaxed it for up to 12 steps, towards 0.12 eV/Å. Atoms tagged 0 stayed where the potentials put them, and those tagged 2 moved as one body. The undoped stacks' and crystalline oxides' values were calculated beforehand in the DFT code, with the same PAW files. A threshold shift is the vacuum step of a blank, which is the same stack with a layer of HfO₂, less this stack's.", "check_against_measurements": "This method missed its check: for six elements, differences between mean shifts were 0.32 V off, where 0.25 was allowed and predicting no change gives 0.44. That supports a large change's direction, and not its size. The other quantities are unchecked. No measured shift was compared for Be. No measured shift was compared for Ca.", "limits": "There is no silicon channel, gate metal or fixed charge, and the layer was put at the interface by hand. The potentials have no explicit long-range electrostatics. PET-MAD's energies favour large dipoles more than r²SCAN's do, so it probably exaggerates differences between layers. The slab's free faces can set its gap. The melt's height is fixed by an assumed volume for each oxide, which the added thickness mostly repeats.", "note": "This is one small glass. Its step scatters from glass to glass by 0.6 to 1.2 V, depending on the layer, so only the mean of many is a prediction. A state's shares are as the DFT code divides it among the atoms, and another division would give other shares.", "zero_of_the_shifts": "The blank only adds HfO₂ to HfO₂, which should shift nothing, yet its vacuum step lies 0.26 ± 0.05 V from that of the stack with no layer, for an unknown cause. So the zero of these shifts is unsure by about that much, and those from the blank were mostly more negative than the measured ones. This layer's mean shift is negative from the blank and positive from the stack with no layer, so the calculation doesn't show which way it moves a threshold.", "threshold_shift_of_all_cells_V": {"mean": -0.222, "standard_error": 0.069, "cells": 128, "mean_from_the_stack_with_no_layer": 0.042}, "r2SCAN": {"vacuum_step_hafnia_less_silica_eV": -1.283, "slab_gap_eV": 4.462, "highest_filled_state_shares": {"O": 0.94, "Si": 0.03, "Hf": 0.01, "Be": 0.01, "Ca": 0.01}, "lowest_empty_state_shares": {"O": 0.4, "Si": 0.0, "Hf": 0.6, "Be": 0.0, "Ca": 0.0}, "threshold_shift_V": 0.332, "largest_force_left_eV_per_angstrom": 0.056, "dopants": {"Be": {"effective_coordination_number": 2.97, "oxygen_bond_angstrom": 1.565, "share_of_its_oxygens_on_Si": 0.4, "share_of_its_oxygens_on_Hf": 0.53}, "Ca": {"effective_coordination_number": 4.27, "oxygen_bond_angstrom": 2.316, "share_of_its_oxygens_on_Si": 0.6, "share_of_its_oxygens_on_Hf": 0.4}}, "Si_O_Si_bridges": 43, "oxygens_on_one_Si": 10, "O_O_bonds": 0}, "structure_from_the_learned_potentials": {"cell_angstrom": [10.5, 10.5, 28.0], "elements": "O O O O Si O O Si O O O Si O O Si O O Si O O O O O O O O O O Si O Si O Si O O Si O Si O O O O Si O Si O O Si O O Si Si Si O O Si O O O O O Si Si O Si Si O Si Si Si O O O O O O O O O O Hf Hf Hf Hf Hf O Hf O O Hf Hf O O O O O O O O Hf O O O Hf Hf O Hf O O Hf Hf O Hf O O Hf O O O O O O Hf O O Hf Hf Hf O O Hf Hf Hf O Hf O O O O O O O O O Be Be Be Be Ca O Be O O O Ca O Be O O O", "tags": "0100001010110000100011001011011001110111011010101010100011111110001101102121212122212111221212222211221212211112222121111221121121112222111112211111111111111111", "positions_angstrom": [[1.927, 1.31, 7.728], [8.178, 8.984, 12.681], [3.949, 4.829, 5.957], [0.362, 1.265, 5.608], [1.901, 1.433, 6.096], [4.692, 8.739, 5.473], [6.143, 3.334, 15.486], [2.369, 4.428, 6.087], [1.261, 1.489, 12.464], [0.579, 6.617, 7.531], [8.58, 6.103, 12.311], [6.265, 4.192, 14.111], [9.398, 4.539, 7.308], [5.057, 4.369, 8.158], [8.849, 8.543, 6.153], [2.846, 0.21, 5.581], [0.614, 9.496, 12.2], [0.757, 1.27, 8.845], [10.086, 7.746, 5.432], [2.122, 8.178, 5.952], [9.28, 0.726, 11.701], [8.784, 4.092, 10.671], [7.41, 8.107, 5.52], [7.438, 3.297, 8.534], [5.239, 3.06, 10.355], [5.612, 6.641, 6.767], [5.095, 7.829, 9.444], [2.511, 8.363, 10.921], [5.364, 5.053, 6.727], [3.061, 3.434, 12.111], [4.53, 2.817, 11.817], [6.166, 9.104, 7.591], [8.04, 3.655, 7.056], [9.972, 0.453, 14.232], [0.326, 5.111, 9.64], [9.061, 8.165, 9.327], [9.86, 1.13, 8.04], [0.032, 0.474, 12.761], [4.309, 1.226, 11.922], [0.476, 2.552, 9.79], [2.357, 2.89, 5.534], [8.247, 9.368, 10.051], [8.133, 5.581, 10.846], [6.804, 4.389, 6.246], [1.635, 3.034, 12.799], [1.598, 4.3, 7.543], [4.738, 9.157, 12.043], [5.981, 8.136, 6.284], [6.725, 0.394, 11.623], [1.528, 5.65, 5.332], [5.182, 0.015, 11.318], [9.491, 1.085, 6.453], [6.114, 3.929, 9.326], [8.904, 10.156, 6.001], [3.611, 9.394, 7.779], [0.962, 7.053, 6.014], [5.545, 3.383, 12.912], [0.083, 8.237, 9.912], [8.519, 6.712, 9.774], [1.216, 0.058, 9.82], [6.534, 5.309, 10.261], [8.114, 10.085, 11.514], [3.702, 7.898, 11.971], [8.875, 8.168, 7.727], [4.966, 9.235, 8.67], [0.256, 5.11, 8.046], [4.454, 6.544, 11.55], [10.394, 3.842, 10.55], [3.306, 9.262, 6.18], [1.159, 9.187, 10.661], [5.026, 10.466, 9.702], [8.444, 2.309, 6.233], [2.521, 6.546, 22.605], [4.261, 7.982, 16.406], [2.517, 1.297, 22.608], [4.507, 0.351, 16.766], [6.019, 8.986, 22.664], [9.78, 2.431, 18.477], [4.266, 1.336, 20.654], [7.577, 8.558, 17.294], [9.52, 5.175, 21.134], [4.269, 2.59, 22.238], [0.77, 7.838, 22.236], [9.222, 4.054, 17.476], [7.768, 7.839, 22.236], [2.343, 5.585, 15.489], [0.64, 6.618, 18.501], [9.522, 10.477, 19.046], [7.768, 1.339, 20.653], [0.769, 2.588, 22.237], [0.797, 1.019, 18.467], [2.52, 8.987, 22.668], [8.929, 8.339, 14.988], [0.771, 4.06, 20.848], [0.765, 1.338, 20.652], [2.519, 3.738, 22.666], [9.518, 6.543, 22.606], [7.766, 6.588, 20.651], [8.313, 0.446, 16.682], [3.947, 6.628, 14.972], [6.017, 6.545, 22.606], [9.519, 3.734, 22.659], [2.006, 2.406, 17.629], [2.521, 10.425, 21.139], [9.42, 9.142, 16.691], [6.019, 1.296, 22.608], [6.019, 5.175, 21.135], [3.12, 7.644, 13.475], [9.489, 5.38, 19.067], [7.609, 6.975, 18.543], [4.172, 1.275, 18.417], [7.769, 9.312, 20.848], [6.019, 10.425, 21.138], [9.52, 8.983, 22.659], [6.02, 3.737, 22.663], [7.969, 1.186, 18.512], [4.267, 6.586, 20.649], [9.574, 7.822, 18.385], [6.06, 0.434, 18.896], [2.578, 0.216, 19.074], [4.344, 5.528, 16.935], [4.269, 4.06, 20.848], [4.269, 7.837, 22.236], [0.834, 9.995, 17.108], [2.327, 7.893, 18.344], [7.769, 2.59, 22.236], [5.757, 9.319, 16.681], [6.009, 4.301, 17.267], [4.269, 9.31, 20.849], [5.721, 8.037, 18.613], [2.616, 4.25, 17.19], [4.15, 6.911, 18.489], [9.521, 10.425, 21.136], [0.773, 9.311, 20.849], [2.519, 5.174, 21.136], [7.768, 4.061, 20.847], [4.4, 3.196, 17.89], [7.708, 5.545, 17.069], [7.4, 3.033, 17.944], [0.746, 7.559, 16.392], [2.518, 5.314, 18.904], [9.519, 1.293, 22.609], [0.768, 6.586, 20.651], [6.431, 9.343, 14.87], [1.635, 8.66, 17.13], [8.897, 5.228, 13.595], [7.707, 8.897, 14.183], [0.144, 4.003, 14.82], [10.084, 7.686, 13.257], [1.444, 3.353, 14.345], [5.297, 6.659, 10.324], [0.503, 3.953, 12.026], [5.548, 5.627, 14.369], [0.593, 5.069, 17.088], [8.256, 1.78, 14.83], [5.967, 5.497, 19.014], [0.794, 6.094, 15.68], [9.619, 3.298, 15.71], [10.234, 5.549, 14.459], [7.846, 4.167, 13.802]]}, "structure_after_r2SCAN": {"cell_angstrom": [10.5, 10.5, 28.0], "elements": "O O O O Si O O Si O O O Si O O Si O O Si O O O O O O O O O O Si O Si O Si O O Si O Si O O O O Si O Si O O Si O O Si Si Si O O Si O O O O O Si Si O Si Si O Si Si Si O O O O O O O O O O Hf Hf Hf Hf Hf O Hf O O Hf Hf O O O O O O O O Hf O O O Hf Hf O Hf O O Hf Hf O Hf O O Hf O O O O O O Hf O O Hf Hf Hf O O Hf Hf Hf O Hf O O O O O O O O O Be Be Be Be Ca O Be O O O Ca O Be O O O", "tags": "0100001010110000100011001011011001110111011010101010100011111110001101102121212122212111221212222211221212211112222121111221121121112222111112211111111111111111", "positions_angstrom": [[1.927, 1.31, 7.728], [8.187, 8.887, 12.594], [3.949, 4.829, 5.957], [0.362, 1.265, 5.608], [1.901, 1.433, 6.096], [4.692, 8.739, 5.473], [5.992, 3.271, 15.353], [2.369, 4.428, 6.087], [1.152, 1.482, 12.389], [0.579, 6.617, 7.531], [8.553, 6.056, 12.277], [6.183, 4.158, 14.004], [9.398, 4.539, 7.308], [5.057, 4.369, 8.158], [8.849, 8.543, 6.153], [2.846, 0.21, 5.581], [0.6, 9.49, 12.202], [0.757, 1.27, 8.845], [10.086, 7.746, 5.432], [2.122, 8.178, 5.952], [9.237, 0.621, 11.525], [8.773, 4.052, 10.646], [7.41, 8.107, 5.52], [7.438, 3.297, 8.534], [5.18, 2.971, 10.28], [5.612, 6.641, 6.767], [5.094, 7.82, 9.43], [2.407, 8.296, 10.846], [5.364, 5.053, 6.727], [3.008, 3.38, 12.062], [4.469, 2.753, 11.746], [6.166, 9.104, 7.591], [8.04, 3.655, 7.056], [9.779, 0.486, 14.098], [0.311, 5.124, 9.642], [8.947, 8.129, 9.326], [9.86, 1.13, 8.04], [-0.072, 0.459, 12.67], [4.237, 1.169, 11.911], [0.5, 2.56, 9.78], [2.357, 2.89, 5.534], [8.044, 9.297, 9.99], [8.09, 5.527, 10.822], [6.804, 4.389, 6.246], [1.588, 2.996, 12.765], [1.598, 4.3, 7.543], [4.611, 9.085, 12.018], [5.981, 8.136, 6.284], [6.652, 0.305, 11.709], [1.528, 5.65, 5.332], [5.114, -0.052, 11.342], [9.491, 1.085, 6.453], [6.09, 3.882, 9.319], [8.904, 10.156, 6.001], [3.611, 9.394, 7.779], [0.962, 7.053, 6.014], [5.519, 3.337, 12.79], [-0.066, 8.244, 9.983], [8.441, 6.648, 9.723], [1.179, 0.023, 9.789], [6.487, 5.238, 10.284], [8.035, 10.01, 11.458], [3.575, 7.826, 11.912], [8.875, 8.168, 7.727], [4.966, 9.235, 8.67], [0.256, 5.11, 8.046], [4.318, 6.477, 11.464], [10.386, 3.84, 10.534], [3.306, 9.262, 6.18], [1.079, 9.172, 10.649], [5.018, 10.445, 9.721], [8.444, 2.309, 6.233], [2.448, 6.38, 22.499], [4.195, 7.89, 16.307], [2.444, 1.13, 22.502], [4.5, 0.26, 16.648], [5.946, 8.82, 22.557], [9.688, 2.262, 18.386], [4.193, 1.17, 20.547], [7.501, 8.284, 17.114], [9.447, 5.008, 21.027], [4.196, 2.423, 22.131], [0.697, 7.672, 22.129], [9.145, 3.882, 17.378], [7.695, 7.673, 22.129], [2.272, 5.502, 15.416], [0.57, 6.447, 18.4], [9.447, 10.307, 18.926], [7.695, 1.172, 20.546], [0.696, 2.422, 22.13], [0.734, 0.871, 18.362], [2.447, 8.82, 22.561], [8.949, 8.268, 14.884], [0.698, 3.894, 20.741], [0.692, 1.171, 20.545], [2.447, 3.571, 22.559], [9.445, 6.377, 22.499], [7.694, 6.422, 20.544], [8.154, 0.238, 16.605], [3.855, 6.545, 14.881], [5.944, 6.379, 22.499], [9.446, 3.568, 22.552], [1.939, 2.255, 17.53], [2.449, 10.258, 21.032], [9.342, 8.973, 16.652], [5.946, 1.13, 22.502], [5.946, 5.009, 21.028], [2.958, 7.544, 13.398], [9.425, 5.204, 18.961], [7.533, 6.789, 18.439], [4.097, 1.124, 18.307], [7.696, 9.145, 20.741], [5.946, 10.259, 21.031], [9.447, 8.817, 22.552], [5.947, 3.57, 22.556], [7.885, 1.027, 18.419], [4.194, 6.42, 20.542], [9.491, 7.651, 18.333], [5.98, 0.254, 18.806], [2.509, 0.056, 18.963], [4.29, 5.405, 16.812], [4.196, 3.893, 20.742], [4.196, 7.671, 22.129], [0.763, 9.846, 17.011], [2.26, 7.739, 18.259], [7.697, 2.423, 22.13], [5.731, 9.198, 16.562], [5.925, 4.151, 17.173], [4.196, 9.143, 20.742], [5.663, 7.88, 18.525], [2.56, 4.095, 17.066], [4.086, 6.771, 18.39], [9.448, 10.258, 21.029], [0.7, 9.145, 20.743], [2.447, 5.008, 21.029], [7.696, 3.895, 20.74], [4.324, 3.056, 17.805], [7.639, 5.363, 16.972], [7.316, 2.836, 17.76], [0.655, 7.404, 16.345], [2.447, 5.154, 18.788], [9.447, 1.126, 22.502], [0.695, 6.419, 20.545], [6.414, 9.228, 14.76], [1.557, 8.508, 17.06], [8.833, 5.18, 13.568], [7.716, 8.803, 14.091], [0.062, 3.879, 14.766], [10.114, 7.598, 13.168], [1.404, 3.27, 14.325], [5.215, 6.629, 10.29], [0.479, 3.962, 12.016], [5.462, 5.592, 14.23], [0.523, 4.894, 16.983], [8.048, 1.678, 14.788], [5.894, 5.332, 18.914], [0.723, 5.955, 15.612], [9.519, 3.146, 15.607], [10.174, 5.432, 14.418], [7.77, 4.129, 13.755]]}, "run_times": ["melt and quench of 2 cells with the learned potential PET-MAD, 64 runs (160 atoms): 3,147 to 11,234 s each on 4 vCPUs (AMD EPYC, Intel Xeon).", "r²SCAN relaxation, 128 runs (160 atoms): 100 to 1,109 s each on 16 vCPUs (AMD EPYC, Intel Xeon).", "HSE06 single point, 4 runs (160 atoms): 388 to 697 s each on 16 vCPUs (AMD EPYC, Intel Xeon)."]}